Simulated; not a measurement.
{"formula": "La4PNTe2", "space_group": "P2/m", "property": "orbital make-up of the electronic states", "method": {"name": "r²SCAN+rVV10, with Löwdin's projections of the states", "program": "our DFT code", "known_error": "In our tests on 61 crystals, our DFT code and VASP agreed within 0.05 eV on a centre and 1 point on a share nine times in ten, but another choice of orbitals often changes a share by 10 to 60% of itself, and typically moves a centre by 0.1 eV, or by 0.3 for an early metal's d and 0.7 for a metal's p."}, "notes": ["Our DFT code projects the states on free atoms' orbitals, made orthogonal by Löwdin's method, and our own script averages over energy, so counts and shares are approximate.", "A shell's centre is the mean energy of the middle 80% of its filled states, over all its element's atoms, and its marks are the means around their 10% and 90% points. Its count includes its share of the bonds, so a formally empty shell has one too.", "What a shell has below the lowest energy that is counted, as in the 2s bands of N, O and F, is left out, so its count can be short.", "Energies are from the Fermi level, and states are counted down to −12 eV, or −17 for Te 5s. A shell may have gaps between its marks, so its centre is a mean and needn't be a level. Weight in a distant band can pull a mark far out, and the centre too.", "Densities of states are of both spins, and are converged to about 5%, except beside narrow peaks and in dips. Those at the Fermi level are averaged over about 0.1 eV, so beside a steep edge they take in its tail.", "The rest of the states lies in shells that aren't named, such as most elements' outer s, or in no orbital, as between the atoms. Most metals' empty p shells aren't projected on, so their neighbours' counts and shares take in part of that weight.", "The d shell of La is wide enough to take in part of the neighbours' states, so its weight in the filled states and at the Fermi level can be too high.", "The f shell of La is empty in the free atom, so its count is mixed in from other states, and its weight in the filled states and at the Fermi level depends much on the projection.", "These states are calculated without spin–orbit coupling, which would split Te 5p."], "structure": {"cell": {"a": 7.24, "b": 4.187, "c": 7.737, "beta": 108.16}, "sites": [["La", "2m", 0.2849, 0, 0.803], ["La", "2n", 0.2569, 0.5, 0.2046], ["P", "1a", 0, 0, 0], ["N", "1e", 0.5, 0.5, 0], ["Te", "1f", 0, 0.5, 0.5], ["Te", "1g", 0.5, 0, 0.5]], "relaxed_in": "r²SCAN+rVV10", "starting_structure": "a calculated one from the Alexandria database"}, "values": {"filled_shells": {"La 5d": {"electrons_per_atom": 1.9, "centre_eV": -2.65, "lower_mark_eV": -7.1, "upper_mark_eV": -0.3}, "La 4f": {"electrons_per_atom": 0.2, "centre_eV": -2.2, "lower_mark_eV": -4.4, "upper_mark_eV": -0.2}, "P 3p": {"electrons_per_atom": 3.7, "centre_eV": -2.55, "lower_mark_eV": -3.6, "upper_mark_eV": -2.0}, "N 2p": {"electrons_per_atom": 4.0, "centre_eV": -2.59, "lower_mark_eV": -3.3, "upper_mark_eV": -2.2}, "Te 5s": {"electrons_per_atom": 1.6, "centre_eV": -11.49, "lower_mark_eV": -11.8, "upper_mark_eV": -11.1}, "Te 5p": {"electrons_per_atom": 4.4, "centre_eV": -3.18, "lower_mark_eV": -4.3, "upper_mark_eV": -2.0}}, "states_at_the_fermi_level_per_eV_per_atom": 0.42, "mean_states_per_eV_per_atom_in_ranges_from_the_fermi_level": {"−1.5 to 0 eV": 0.17, "−0.3 to 0 eV": 0.44, "0 to 0.3 eV": 0.33, "0 to 1.5 eV": 0.59}, "shares_at_the_fermi_level_percent": {"La 5d": 78, "La 4f": 10, "Te 5p": 5, "P 3p": 2, "N 2p": 1, "the rest": 4}, "states_at_the_fermi_level_per_eV_per_atom_of_its_element": {"La 5d": 0.66, "La 4f": 0.081, "P 3p": 0.064, "N 2p": 0.042, "Te 5s": 0.002, "Te 5p": 0.085}}, "ground_state": {"method": "r²SCAN+rVV10", "program": "our DFT code", "energy_above_hull_meV_per_atom": 105, "magnetic_order": "none"}, "notes_on_the_results": {"notes": ["Within 1.5 eV of the Fermi level the density of states, per eV and atom and averaged over about 0.1 eV, is highest (1.31) at the upper end of that range. Unaveraged, it is under 0.002, as in a gap or a very light band, from about −1.32 to −1.02 eV."]}, "run_times": {"this_property": ["Our DFT code, r²SCAN+rVV10 single point with density of states (8 atoms, 225 k-points, 1,440-point k-mesh for the density of states): 35 s on 16 vCPUs (AMD EPYC)."]}}